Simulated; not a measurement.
{"formula": "C6H8MnO4S2", "space_group": "P2_12_12", "property": "one free layer's structure and bands, and the energy to peel it off the crystal", "method": {"name": "r²SCAN+rVV10, with HSE06 for the gap that is marked so", "program": "dft", "known_error": "Layers with moments or a Hubbard U are all but untested against measurement, and in our tests of r²SCAN+rVV10 on others its exfoliation energies lay within the wide scatter of measurements for three crystals and 35% under the one measurement for a fourth, the gaps of 11 monolayers were on average a fifth narrower than tunnelling spectra give on a substrate (which itself narrows them), and the ionisation energies of three dichalcogenides were within 0.15 eV of the usual values on a substrate, so that with the narrow gaps their affinities came out 0.4 to 0.6 eV too large, while wide-gap BN's ionisation energy was 1.5 eV too small. Those tests were all without HSE06."}, "notes": ["The layer's values leave out spin–orbit coupling.", "The free layer keeps the order of spins that it has within the crystal, and no other was tried.", "The shortest contact between the crystal's layers is H–H.", "The layer was relaxed with about 14 Å of vacuum between its images, keeping its symmetry, and wasn't tested for distortions or unstable vibrations. Its cell is converged to about 0.3% by its stress, with any steps made between relaxations in fixed cells.", "The space group and the ground state are the bulk crystal's, as are the sizes of the errors in the later notes, though their warnings about the method hold for the layer too.", "The remaining notes are on the crystal's structure and ground state.", "Without a U, the gap in r²SCAN+rVV10 of a compound with moments on an open d shell can be several times too narrow.", "r²SCAN+rVV10 can choose the wrong magnetic order, or give one to a crystal that really has none."], "caution": "Some of these results are doubtful; see the notes after them.", "values": {"exfoliation_energy_meV_per_Å2": 19.2, "exfoliation_energy_meV_per_atom": 23, "layer_band_gap_eV": 3.02, "layer_gap_is_direct": null, "layer_least_direct_gap_eV": 3.08, "layer_least_direct_gap_at": "Γ", "layer_band_gap_hse06_eV": 3.92, "layer_ionisation_energy_eV": 3.35, "layer_electron_affinity_eV": 0.32, "layer_magnetic_order": "antiferromagnetic", "layer_thickness_between_outermost_nuclei_Å": 8.92, "layer_strain_when_freed_percent": {"least": -0.8, "greatest": -0.3}, "layer_spacing_in_the_crystal_Å": 8.09, "shortest_contact_between_layers_Å": 2.18}, "structure": {"free_layer": {"layer_group_in_its_standard_setting": "p2_12_12", "cell": {"a": 5.493, "b": 9.253, "gamma": 90.0}, "columns": ["element", "x", "y", "height_Å", "moment_within_its_sphere_μB"], "atoms": [["Mn", 0.5, 0.5, -0.118, -4.1], ["Mn", 0.0, 0.0, 0.118, 4.1], ["H", 0.3201, 0.4259, -4.458, 0.0], ["H", 0.6799, 0.5741, -4.458, 0.0], ["H", 0.2541, 0.5802, -3.49, 0.0], ["H", 0.7459, 0.4198, -3.49, 0.0], ["H", 0.487, 0.7952, -3.28, 0.0], ["H", 0.513, 0.2048, -3.28, 0.0], ["H", 0.3316, 0.1215, -2.062, 0.0], ["H", 0.6684, 0.8785, -2.062, 0.0], ["H", 0.1684, 0.6215, 2.062, 0.0], ["H", 0.8316, 0.3785, 2.062, 0.0], ["H", 0.013, 0.2952, 3.28, 0.0], ["H", 0.987, 0.7048, 3.28, 0.0], ["H", 0.2459, 0.0802, 3.49, 0.0], ["H", 0.7541, 0.9198, 3.49, 0.0], ["H", 0.1799, 0.9259, 4.458, 0.0], ["H", 0.8201, 0.0741, 4.458, 0.0], ["C", 0.3649, 0.4821, -3.527, 0.0], ["C", 0.6351, 0.5179, -3.527, 0.0], ["C", 0.4446, 0.2161, -2.26, 0.0], ["C", 0.5554, 0.7839, -2.26, 0.0], ["C", 0.3419, 0.7904, -1.284, 0.0], ["C", 0.6581, 0.2096, -1.284, 0.0], ["C", 0.1581, 0.2904, 1.284, 0.0], ["C", 0.8419, 0.7096, 1.284, 0.0], ["C", 0.0554, 0.7161, 2.26, 0.0], ["C", 0.9446, 0.2839, 2.26, 0.0], ["C", 0.1351, 0.9821, 3.527, 0.0], ["C", 0.8649, 0.0179, 3.527, 0.0], ["O", 0.2236, 0.907, -1.338, 0.02], ["O", 0.7764, 0.093, -1.338, 0.02], ["O", 0.2952, 0.6876, -0.51, -0.02], ["O", 0.7048, 0.3124, -0.51, -0.02], ["O", 0.2048, 0.1876, 0.51, 0.02], ["O", 0.7952, 0.8124, 0.51, 0.02], ["O", 0.2764, 0.407, 1.338, -0.02], ["O", 0.7236, 0.593, 1.338, -0.02], ["S", 0.2531, 0.3743, -2.143, -0.01], ["S", 0.7469, 0.6257, -2.143, -0.01], ["S", 0.2469, 0.8743, 2.143, 0.01], ["S", 0.7531, 0.1257, 2.143, 0.01]], "relaxed_in": "r²SCAN+rVV10"}, "bulk_crystal": {"cell": {"a": 5.537, "b": 9.276, "c": 8.091}, "sites": [["Mn", "2a", 0, 0, 0.0146], ["H", "4c", 0.0141, 0.2916, 0.4046], ["H", "4c", 0.162, 0.6214, 0.2539], ["H", "4c", 0.1774, 0.9315, 0.5487], ["H", "4c", 0.2422, 0.0815, 0.4236], ["C", "4c", 0.0528, 0.7171, 0.2777], ["C", "4c", 0.1338, 0.9832, 0.431], ["C", "4c", 0.16, 0.2887, 0.1579], ["O", "4c", 0.2061, 0.1866, 0.0619], ["O", "4c", 0.2205, 0.9046, 0.834], ["S", "4c", 0.2464, 0.8731, 0.2623]], "relaxed_in": "r²SCAN+rVV10", "starting_structure": "a measured one from the Crystallography Open Database"}}, "ground_state": {"method": "r²SCAN+rVV10", "program": "dft", "energy_above_hull_meV_per_atom": 157, "magnetic_order": "antiferromagnetic"}, "notes_on_the_results": {"notes": ["The layer's gap comes out indirect, with its valence top at S and its conduction bottom at Γ, but by under 0.1 eV, too little for the method to settle.", "In HSE06, by the DFT code, at the same positions and without spin–orbit coupling, the layer's gap is 3.92 eV. The crystal's gap in HSE06 is 4.90 eV.", "The lowest empty level lies so near the vacuum's that it may be a diffuse state, which spreads out from the layer's faces. Its depth, and so the gap and the affinity, can depend much on the functional."]}, "run_times": {"this_property": ["r²SCAN+rVV10 single point, 5 runs (42 atoms, spin-polarised): from 24 s (12 k-points, cell with vacuum) to 32 s (48 k-points) on 16 vCPUs (AMD EPYC), summing to 2.4 min.", "r²SCAN+rVV10 relaxation in a fixed cell, 5 runs (42 atoms, 12 k-points, spin-polarised, cell with vacuum): from 31 s (6 steps) to 49 s (7 steps) on 16 vCPUs (AMD EPYC), summing to 3.2 min.", "r²SCAN+rVV10 single point with band energies, 2 runs (42 atoms, 15 k-points, spin-polarised, cell with vacuum): 53 s (bands at 24 k-points) and 86 s (bands at 50 k-points) on 16 vCPUs (AMD EPYC).", "HSE06 single point with band energies (42 atoms, 6 k-points, bands at 3 k-points, spin-polarised, cell with vacuum): 69 s on 32 vCPUs (AMD EPYC).", "HSE06 single point with band energies (42 atoms, 18 k-points, bands at 4 k-points, spin-polarised): 99 s on 16 vCPUs (AMD EPYC).", "Together these used 3.2 vCPU-hours."]}}